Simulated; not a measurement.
{"formula": "Ir3Sn4", "space_group": "R-3m", "property": "Mössbauer parameters", "of": {"nucleus": "119Sn"}, "method": {"name": "r²SCAN", "program": "dft", "known_error": "In our tests its isomer shifts missed 27 measured ones by 0.12 mm/s on average, and its splittings were typically a quarter off, and too large for tin(II)."}, "notes": ["The parameters are for atoms at rest. Velocities are for the γ ray of 23.87 keV. The splitting has the sign of eQVzz, for the excited level's tabulated quadrupole moment Q of −132 mb (Stone, IAEA, INDC(NDS)-0833, 2021). A site's number counts its element's sites in the structure's order.", "The isomer shift is against CaSnO₃ or SnO₂, from the density at the nucleus by a straight line that is fitted to the measured shifts of 27 sites. How well it ranks similar crystals hasn't been tested.", "Spin–orbit coupling is left out, which can move the gradients at and beside Ir and Sn. In our tests it moved some heavy elements' by next to nothing, and Bi's in Bi₂Se₃ by over half."], "structure": {"cell": {"a": 4.168, "c": 28.382}, "sites": [["Ir", "3a", 0, 0, 0], ["Ir", "6c", 0, 0, 0.097], ["Sn", "6c", 0, 0, 0.1985], ["Sn", "6c", 0, 0, 0.3788]], "relaxed_in": "r²SCAN", "starting_structure": "a calculated one from the Alexandria database"}, "values": {"sites": {"Sn1": {"isomer_shift_mm_per_s": 1.62, "quadrupole_splitting_mm_per_s": -0.24, "Vzz_1e21_V_per_m2": 2.91, "asymmetry": 0, "Vzz_axis": "along c (towards a neighbouring Ir)"}, "Sn2": {"isomer_shift_mm_per_s": 1.67, "quadrupole_splitting_mm_per_s": -0.74, "Vzz_1e21_V_per_m2": 8.88, "asymmetry": 0, "Vzz_axis": "along c"}}, "mean_isomer_shift_mm_per_s": 1.65}, "ground_state": {"method": "r²SCAN", "program": "dft", "energy_above_hull_meV_per_atom": 30, "magnetic_order": "none"}, "notes_on_the_results": {"notes": ["By Löwdin's projections, Sn1's valence shell holds 1.35 s and 2.52 p electrons, of which the p orbital along the axis of Vzz holds 0.85 electrons, and the two across it 0.83 each on average; Sn2's valence shell holds 1.45 s and 2.58 p electrons, of which the p orbital along the axis of Vzz holds 0.80 electrons, and the two across it 0.89 each on average. These counts move charge from anions to cations, so they compare only between sites with like neighbours, and to about 0.03 electron. In our tests an imbalance of under 0.2 electron followed the gradient poorly. In a few test crystals an s electron was worth about +3.6 mm/s of shift, and a p electron −0.4."]}, "run_times": {"this_property": ["r²SCAN single point with electric field gradients (7 atoms, 3,267 k-points): 14 s on 16 vCPUs (AMD EPYC).", "r²SCAN single point with electric field gradients (7 atoms, 1,350 k-points): 20 s on 4 vCPUs (AMD EPYC).", "r²SCAN single point (7 atoms, 722 k-points): 18 s on 4 vCPUs (AMD EPYC).", "Together these used 6.3 vCPU-minutes."]}}